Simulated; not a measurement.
{"material": "amorphous SiO₂/largely crystalline HfO₂ with an oxide layer of 50% Ba and 50% W", "family": "dipole layers between amorphous silica and largely crystalline hafnia", "design": {"dopant": "Ba", "codopant": "W", "share": 50}, "added_cations_1e14_per_cm2": {"Ba": 3.63, "W": 3.63}, "method": "Learned potentials made this structure. NEP89 quenched the two films, and PET-MAD relaxed them, and then, with every mass set to 25 u, melted the middle of the stack at 5000 K, held it at 3200 K for 4.5 ps, cooled it to 1400 K in 9 ps and then to 100 K, and relaxed it. r²SCAN at 500 eV (PAW, Γ point, dipole correction) then relaxed it for up to 12 steps, towards 0.12 eV/Å. Atoms tagged 0 stayed where the potentials put them, and those tagged 2 moved as one body. The undoped stacks' and crystalline oxides' values were calculated beforehand in the DFT code, with the same PAW files. A threshold shift is the vacuum step of a blank, which is the same stack with a layer of HfO₂, less this stack's.", "check_against_measurements": "This method missed its check: for six elements, differences between mean shifts were 0.32 V off, where 0.25 was allowed and predicting no change gives 0.44. That supports a large change's direction, and not its size. The other quantities are unchecked. No measured shift was compared for Ba. No measured shift was compared for W.", "limits": "There is no silicon channel, gate metal or fixed charge, and the layer was put at the interface by hand. The potentials have no explicit long-range electrostatics. PET-MAD's energies favour large dipoles more than r²SCAN's do, so it probably exaggerates differences between layers. The slab's free faces can set its gap. The melt's height is fixed by an assumed volume for each oxide, which the added thickness mostly repeats.", "note": "This is one small glass. Its step scatters from glass to glass by 0.6 to 1.2 V, depending on the layer, so only the mean of many is a prediction. A state's shares are as the DFT code divides it among the atoms, and another division would give other shares.", "zero_of_the_shifts": "The blank only adds HfO₂ to HfO₂, which should shift nothing, yet its vacuum step lies 0.26 ± 0.05 V from that of the stack with no layer, for an unknown cause. So the zero of these shifts is unsure by about that much, and those from the blank were mostly more negative than the measured ones.", "threshold_shift_of_all_cells_V": {"mean": -0.804, "standard_error": 0.086, "cells": 128, "mean_from_the_stack_with_no_layer": -0.54}, "r2SCAN": {"vacuum_step_hafnia_less_silica_eV": -1.357, "slab_gap_eV": 2.884, "highest_filled_state_shares": {"O": 0.94, "Si": 0.04, "Hf": 0.01, "Ba": 0.02, "W": 0.0}, "lowest_empty_state_shares": {"O": 0.37, "Si": 0.0, "Hf": 0.06, "Ba": 0.0, "W": 0.57}, "threshold_shift_V": 0.584, "largest_force_left_eV_per_angstrom": 0.105, "dopants": {"Ba": {"effective_coordination_number": 5.5, "oxygen_bond_angstrom": 2.692, "share_of_its_oxygens_on_Si": 0.47, "share_of_its_oxygens_on_Hf": 0.27}, "W": {"effective_coordination_number": 4.59, "oxygen_bond_angstrom": 1.839, "share_of_its_oxygens_on_Si": 0.05, "share_of_its_oxygens_on_Hf": 0.63}}, "Si_O_Si_bridges": 45, "oxygens_on_one_Si": 6, "O_O_bonds": 0}, "structure_from_the_learned_potentials": {"cell_angstrom": [10.5, 10.5, 30.0], "elements": "O O O O O O Si O O O O Si O Si O O O O O O Si Si O O O Si O O Si Si O O Si O O O Si Si O O O Si O Si O Si O O O O O Si Si Si O O Si Si O Si O Si O Si O O O Si O O O Si O O O Hf O O O Hf Hf Hf O O O Hf Hf O O O O O O O O O O O Hf O O Hf O Hf O Hf O O Hf Hf O O Hf O O Hf Hf Hf O O O O O Hf Hf Hf O O O O O O Hf O O O Hf Hf O O Hf Hf O O O Ba W W O O O O O O W O Ba O O O W O Ba Ba O O O O", "tags": "100011010110110101000100011010111101001101001011100110001101101100100010121122221211212212122221111112212112212121122112222121111212211211122212111111111111111111111111", "positions_angstrom": [[0.079, 4.894, 12.928], [0.661, 9.747, 8.028], [6.392, 0.08, 5.764], [7.056, 6.276, 7.653], [9.146, 1.252, 11.687], [6.551, 4.496, 9.526], [3.548, 4.322, 8.275], [0.827, 0.844, 10.131], [1.014, 5.761, 5.406], [4.275, 6.589, 17.214], [9.38, 6.934, 18.948], [2.032, 4.522, 5.704], [4.026, 6.952, 11.392], [6.591, 9.425, 9.817], [0.21, 8.219, 5.91], [8.627, 2.166, 9.323], [8.786, 9.761, 6.753], [3.596, 5.334, 9.506], [6.623, 9.384, 8.178], [3.448, 2.837, 8.923], [7.683, 5.137, 8.584], [4.726, 8.346, 11.764], [4.848, 4.446, 7.306], [6.923, 8.059, 5.828], [3.56, 4.6, 5.053], [10.206, 6.357, 9.374], [5.01, 4.448, 11.615], [0.083, 6.417, 7.817], [1.605, 10.19, 9.274], [8.781, 2.547, 7.778], [7.5, 8.228, 10.469], [2.508, 4.905, 11.963], [3.644, 9.445, 14.347], [3.775, 9.175, 12.758], [0.452, 0.403, 5.65], [0.96, 1.32, 12.876], [10.4, 6.648, 6.207], [6.131, 1.59, 6.331], [0.695, 5.439, 10.261], [8.664, 7.703, 12.938], [1.228, 3.154, 5.256], [1.003, 5.593, 11.866], [7.602, 1.926, 6.89], [0.953, 1.858, 6.216], [10.178, 7.824, 10.03], [5.069, 4.354, 5.699], [8.74, 5.768, 9.598], [5.092, 9.168, 10.407], [7.216, 2.963, 11.47], [2.431, 1.623, 6.826], [10.278, 2.245, 7.271], [0.196, 0.742, 11.635], [7.947, 1.696, 10.709], [3.51, 1.493, 8.018], [5.62, 2.829, 5.379], [5.017, 1.381, 7.484], [7.478, 7.44, 11.934], [6.566, 4.431, 11.153], [8.871, 6.285, 5.72], [3.8, 5.401, 11.109], [1.932, 8.955, 10.266], [7.275, 6.494, 6.062], [7.267, 5.748, 11.823], [0.704, 8.365, 11.148], [2.263, 4.556, 7.316], [8.531, 4.134, 7.646], [7.011, 0.42, 10.356], [10.399, 9.663, 6.583], [6.222, 5.468, 5.307], [3.064, 0.186, 8.827], [1.165, 7.205, 12.155], [7.186, 9.444, 6.643], [0.664, 6.694, 21.313], [4.0, 10.287, 24.935], [0.251, 4.545, 17.938], [8.927, 8.401, 17.601], [9.237, 2.64, 22.934], [7.497, 7.847, 24.89], [7.502, 10.289, 24.938], [5.748, 3.888, 24.518], [7.601, 5.711, 18.998], [7.499, 1.229, 23.413], [2.308, 6.255, 19.276], [6.396, 9.354, 20.238], [3.998, 2.594, 24.885], [4.147, 0.029, 19.625], [4.003, 6.474, 23.412], [9.25, 0.11, 23.124], [10.015, 3.507, 15.567], [3.997, 5.037, 24.943], [1.576, 9.097, 19.655], [2.243, 2.634, 22.932], [0.503, 5.034, 24.947], [9.245, 7.888, 22.932], [5.752, 0.111, 23.12], [6.097, 4.468, 19.768], [4.717, 8.632, 15.281], [4.026, 9.014, 20.965], [2.213, 2.464, 20.801], [4.127, 6.553, 21.233], [0.047, 9.611, 11.926], [5.752, 9.139, 24.51], [5.745, 2.637, 22.93], [0.247, 5.541, 19.681], [7.498, 5.038, 24.947], [7.482, 0.858, 18.138], [2.445, 1.064, 19.361], [0.493, 2.592, 24.888], [9.247, 3.888, 24.522], [4.199, 5.357, 19.184], [5.751, 5.358, 23.128], [3.694, 3.763, 20.309], [7.5, 6.477, 23.418], [8.946, 10.169, 19.005], [7.208, 6.786, 21.191], [2.253, 9.136, 24.51], [0.503, 6.471, 23.415], [5.692, 2.728, 20.77], [8.568, 2.356, 19.053], [2.259, 7.883, 22.926], [7.492, 2.595, 24.89], [4.007, 7.844, 24.883], [9.251, 5.362, 23.135], [5.621, 8.258, 17.002], [3.999, 1.225, 23.41], [0.447, 0.152, 18.917], [5.579, 6.993, 19.24], [7.269, 7.033, 17.427], [7.48, 1.944, 21.336], [0.508, 7.842, 24.882], [0.212, 9.576, 17.304], [2.251, 5.356, 23.125], [9.25, 9.14, 24.515], [0.359, 1.35, 21.105], [4.367, 4.147, 17.493], [0.501, 10.283, 24.941], [9.315, 2.798, 20.828], [2.32, 7.723, 20.805], [8.922, 4.728, 20.272], [2.248, 0.108, 23.122], [0.498, 1.224, 23.415], [2.249, 3.887, 24.518], [5.714, 1.349, 19.297], [5.752, 7.886, 22.926], [4.484, 3.401, 14.967], [1.817, 7.649, 16.74], [4.441, 1.764, 15.779], [9.595, 3.166, 17.252], [5.867, 5.773, 15.139], [6.075, 7.987, 12.582], [0.332, 1.945, 17.937], [8.172, 4.431, 17.536], [5.858, 1.385, 16.74], [2.156, 9.317, 14.865], [5.752, 7.873, 20.889], [8.503, 1.682, 16.65], [8.637, 5.708, 14.593], [4.228, 0.544, 14.455], [9.665, 7.65, 15.968], [2.979, 1.666, 16.665], [4.42, 5.197, 15.922], [4.075, 1.431, 21.326], [10.049, 9.768, 14.488], [1.655, 3.291, 14.111], [7.242, 9.552, 17.078], [2.909, 5.618, 15.119], [0.756, 3.828, 20.653], [4.404, 9.397, 18.038]]}, "structure_after_r2SCAN": {"cell_angstrom": [10.5, 10.5, 30.0], "elements": "O O O O O O Si O O O O Si O Si O O O O O O Si Si O O O Si O O Si Si O O Si O O O Si Si O O O Si O Si O Si O O O O O Si Si Si O O Si Si O Si O Si O Si O O O Si O O O Si O O O Hf O O O Hf Hf Hf O O O Hf Hf O O O O O O O O O O O Hf O O Hf O Hf O Hf O O Hf Hf O O Hf O O Hf Hf Hf O O O O O Hf Hf Hf O O O O O O Hf O O O Hf Hf O O Hf Hf O O O Ba W W O O O O O O W O Ba O O O W O Ba Ba O O O O", "tags": "100011010110110101000100011010111101001101001011100110001101101100100010121122221211212212122221111112212112212121122112222121111212211211122212111111111111111111111111", "positions_angstrom": [[0.111, 4.797, 12.919], [0.661, 9.747, 8.028], [6.392, 0.08, 5.764], [7.056, 6.276, 7.653], [9.154, 1.16, 11.671], [6.558, 4.452, 9.502], [3.548, 4.322, 8.275], [0.861, 0.777, 10.194], [1.014, 5.761, 5.406], [4.291, 6.385, 17.287], [9.408, 6.67, 18.984], [2.032, 4.522, 5.704], [4.111, 6.836, 11.464], [6.598, 9.355, 9.82], [0.21, 8.219, 5.91], [8.633, 2.115, 9.311], [8.786, 9.761, 6.753], [3.606, 5.336, 9.506], [6.623, 9.384, 8.178], [3.448, 2.837, 8.923], [7.683, 5.137, 8.584], [4.79, 8.246, 11.807], [4.848, 4.446, 7.306], [6.923, 8.059, 5.828], [3.56, 4.6, 5.053], [10.213, 6.31, 9.371], [5.007, 4.308, 11.573], [0.083, 6.417, 7.817], [1.619, 10.152, 9.281], [8.781, 2.547, 7.778], [7.516, 8.146, 10.443], [2.52, 4.805, 11.931], [3.698, 9.226, 14.432], [3.834, 9.03, 12.832], [0.452, 0.403, 5.65], [0.915, 1.182, 12.966], [10.4, 6.648, 6.207], [6.131, 1.59, 6.331], [0.681, 5.357, 10.245], [8.747, 7.531, 12.878], [1.228, 3.154, 5.256], [1.021, 5.5, 11.845], [7.602, 1.926, 6.89], [0.953, 1.858, 6.216], [10.205, 7.767, 10.04], [5.069, 4.354, 5.699], [8.736, 5.753, 9.608], [5.112, 9.072, 10.438], [7.226, 2.879, 11.442], [2.431, 1.623, 6.826], [10.278, 2.245, 7.271], [0.195, 0.638, 11.678], [7.965, 1.617, 10.69], [3.51, 1.493, 8.018], [5.62, 2.829, 5.379], [5.017, 1.381, 7.484], [7.526, 7.336, 11.902], [6.564, 4.338, 11.123], [8.871, 6.285, 5.72], [3.825, 5.314, 11.109], [1.959, 8.893, 10.246], [7.275, 6.494, 6.062], [7.243, 5.654, 11.809], [0.749, 8.287, 11.145], [2.263, 4.556, 7.316], [8.531, 4.134, 7.646], [7.022, 0.342, 10.366], [10.399, 9.663, 6.583], [6.222, 5.468, 5.307], [3.064, 0.186, 8.827], [1.216, 7.108, 12.128], [7.186, 9.444, 6.643], [0.657, 6.495, 21.435], [3.985, 10.108, 25.073], [0.271, 4.264, 18.086], [8.922, 8.168, 17.674], [9.222, 2.462, 23.072], [7.482, 7.668, 25.028], [7.488, 10.111, 25.076], [5.733, 3.709, 24.656], [7.63, 5.43, 19.044], [7.484, 1.051, 23.551], [2.307, 6.064, 19.388], [6.398, 9.136, 20.347], [3.983, 2.415, 25.023], [4.142, -0.164, 19.746], [3.988, 6.295, 23.55], [9.235, -0.069, 23.262], [10.076, 3.338, 15.627], [3.982, 4.858, 25.081], [1.587, 8.915, 19.795], [2.228, 2.455, 23.071], [0.488, 4.855, 25.086], [9.23, 7.709, 23.07], [5.737, -0.068, 23.259], [6.093, 4.257, 19.864], [4.774, 8.413, 15.358], [4.029, 8.818, 21.082], [2.206, 2.25, 20.94], [4.109, 6.363, 21.378], [0.08, 9.507, 11.952], [5.737, 8.96, 24.648], [5.73, 2.459, 23.068], [0.256, 5.325, 19.808], [7.483, 4.86, 25.085], [7.503, 0.648, 18.257], [2.436, 0.873, 19.485], [0.478, 2.413, 25.026], [9.232, 3.71, 24.66], [4.189, 5.128, 19.287], [5.736, 5.18, 23.266], [3.685, 3.559, 20.433], [7.485, 6.298, 23.556], [8.967, 9.908, 19.065], [7.195, 6.605, 21.343], [2.238, 8.957, 24.649], [0.488, 6.292, 23.553], [5.678, 2.53, 20.898], [8.734, 2.058, 19.181], [2.244, 7.704, 23.064], [7.477, 2.417, 25.029], [3.992, 7.666, 25.021], [9.236, 5.183, 23.274], [5.624, 8.072, 17.117], [3.984, 1.046, 23.548], [0.455, -0.075, 18.982], [5.524, 6.796, 19.363], [7.245, 6.824, 17.552], [7.472, 1.775, 21.459], [0.493, 7.663, 25.02], [0.257, 9.3, 17.404], [2.236, 5.177, 23.263], [9.236, 8.962, 24.654], [0.367, 1.164, 21.26], [4.344, 3.94, 17.611], [0.486, 10.104, 25.079], [9.325, 2.608, 20.969], [2.307, 7.522, 20.93], [8.919, 4.522, 20.389], [2.233, -0.071, 23.26], [0.484, 1.045, 23.553], [2.234, 3.709, 24.656], [5.731, 1.147, 19.439], [5.737, 7.708, 23.064], [4.433, 3.176, 15.107], [1.797, 7.362, 16.804], [4.435, 1.531, 15.92], [9.666, 2.916, 17.297], [5.892, 5.491, 15.228], [6.165, 7.932, 12.597], [0.393, 1.64, 17.833], [8.189, 4.153, 17.642], [5.85, 1.17, 16.886], [2.206, 9.051, 14.932], [5.741, 7.654, 21.005], [8.46, 1.505, 16.745], [8.63, 5.539, 14.562], [4.245, 0.325, 14.578], [9.626, 7.448, 16.006], [2.992, 1.374, 16.82], [4.425, 4.98, 16.023], [4.07, 1.229, 21.457], [10.152, 9.58, 14.552], [1.709, 3.183, 14.073], [7.244, 9.354, 17.192], [2.923, 5.408, 15.196], [0.763, 3.625, 20.783], [4.415, 9.208, 18.158]]}, "run_times": ["melt and quench of 2 cells with the learned potential PET-MAD, 64 runs (168 atoms): 2,217 to 6,016 s each on 4 vCPUs (AMD EPYC, Intel Xeon).", "r²SCAN relaxation, 128 runs (168 atoms): 144 to 1,282 s each on 16 vCPUs (AMD EPYC, Intel Xeon).", "HSE06 single point, 4 runs (168 atoms): 447 to 1,241 s each on 16 vCPUs (AMD EPYC, Intel Xeon)."]}